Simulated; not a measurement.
{"material": "W on AlGaN₂(10-10)", "family": "contacts to nitride semiconductors", "design": {"semiconductor": "AlGaN2", "face": "(10-10)", "contact": "W"}, "name": "W on AlGaN₂(10-10)", "semiconductor": "AlGaN2", "semiconductor_face": "(10-10)", "contact": "W", "contact_structure": "bcc", "contact_space_group": "Im-3m", "spin": "none, so any magnetic order is left out", "terminating_element": null, "segregated_element": null, "method": "Periodic cells of alternating semiconductor and contact, each with two interfaces and its own orientation of the contact, which takes the strain. The learned potential PET-MAD chose each cell's endings and arrangement. Our DFT code then relaxed all but the semiconductor's middle in r²SCAN (PAW, 480 eV). A barrier joins r²SCAN's Fermi level to the bulk's HSE06 band edges through the electrostatic potential in that middle, with spin–orbit coupling in the valence edge. It is the named face's, and the interface energy is the mean of that face's and the opposite one's. The interface energy is against the bulk semiconductor and the strained contact, whose strain energy is the learned potential's, at the chemical potentials given, which are in the middle of any range that is left free, and against the pure element for any added atoms. That with no reservoir has each cell at the potentials that favour it least, of those that the two crystals allow with the difference between the two mixed elements held as given. A relaxation has settled once its forces are under 0.12 eV/Å and the next step promises under 0.03 eV, or once they are under 0.35 eV/Å and two steps have gained under 0.03 eV.", "check_against_measurements": {"summary": "This method failed its comparison with measurements on such contacts. Against published electron barriers of 13 contacts on GaN and AlN, it was 1.16 eV off (root mean square), though studies of n-type and p-type layers differ by more than that among themselves. Within one study, the difference between two contacts was 1.00 eV off, which is worse than the 0.42 eV of predicting none. AlGaN₂, BN, most compounds and interface energies are unchecked. That comparison came before the search was made to favour stoichiometric faces, and a rerun of most of its cases was still worse than predicting none. The calculated gaps of GaN and AlN are 3.15 and 5.61 eV, against a measured 3.43 (Liu et al., MRS Proceedings) and 6.02 (Physical Review B 82, 075208, 2010). So these values are this method's, and aren't known to be a real contact's.", "properties": {}}, "notes": ["this face is nonpolar, but the ordered crystal's two sides differ, so the barrier is one side's, and is rough, as the potential's slope in the semiconductor's middle is followed in a straight line to the face", "every interface is clean and at 0 K; the search lets the outer 3 to 4 Å of each crystal mix, which for a reactive metal can take up most or all of the contact, as that may be only 11 Å thick", "the search is short and can miss the lowest arrangement, and the barriers have no image lowering or band bending", "the k-mesh is shifted to leave out the zone's centre, so states at a band's very edge aren't sampled; a negative barrier means that the Fermi level lies in the band, and its size is rough", "VASP supplied the band edges' small steps from the k-mesh to the true extrema, and the spin–orbit shift", "the two mixed elements' chemical potentials differ as the energies of formation of AlN and GaN do, or as nearly as the contact allows", "in choosing the cells, any more or less N than a stoichiometric face has was priced at whichever end of the semiconductor's range of chemical potentials favours it least", "AlGaN₂ is an ordered crystal, which stands for the alloy with equal parts"], "electron_barrier_eV": 1.84, "hole_barrier_eV": 2.35, "hse06_band_gap_eV": 4.18, "interface_energy_J_per_m2": 2.37, "interface_energy_with_no_reservoir_J_per_m2": 2.37, "values_are": "means over the cells", "cells_without_a_result": 0, "barrier_standard_error_eV": 0.19, "barrier_standard_error_is": "from the 0.27 eV by which such a contact's cells usually scatter", "chemical_potentials_against_the_elements_eV": {"Al": -2.6, "Ga": -0.65, "N": -0.65, "W": 0.0}, "cells": [{"contact_face": "(310)", "contact_strains_percent": [1.7, -0.7], "area_angstrom2": 64.1, "formula": "Al36Ga41N77W47", "electron_barrier_eV": 1.8, "hole_barrier_eV": 2.39, "interface_energy_J_per_m2": 2.27, "rough_electron_barrier_at_the_opposite_face_eV": 2.08, "k_mesh": [4, 4, 1], "largest_force_eV_per_angstrom": 0.094, "relaxation_settled": true, "thickest_mixed_layer_angstrom": 0.0, "contact_atoms": 47, "contact_atoms_over_3.6_angstrom_from_the_semiconductors": 24, "structure_from_the_learned_potential": {"lattice_angstrom": [[6.291, 0.0, 0.0], [0.0, 10.195, 0.0], [-2.828, -2.674, 38.633]], "species": ["W", "W", "W", "W", "W", "W", "W", "W", "W", "W", "W", "W", "W", "W", "W", "W", "Ga", "Ga", "Ga", "Ga", "N", "N", "N", "N", "N", "N", "N", "N", "Al", "Al", "Al", "Al", "Ga", "Ga", "Ga", "Ga", "N", "N", "N", "N", "N", "N", "N", "N", "Al", "Al", "Al", "Al", "N", "N", "N", "N", "Ga", "Ga", "Ga", "Ga", "Al", "N", "Al", "N", "Al", "N", "Al", "N", "Ga", "N", "Ga", "N", "Ga", "N", "Ga", "N", "Al", "N", "Al", "N", "Al", "N", "Al", "N", "Ga", "N", "Ga", "N", "Ga", "N", "Ga", "N", "Al", "N", "Al", "N", "Al", "N", "Al", "N", "Ga", "N", "Ga", "N", "Ga", "N", "Ga", "N", "Al", "N", "Al", "N", "Al", "N", "Al", "N", "Ga", "N", "Ga", "N", "Ga", "N", "Ga", "N", "Al", "N", "Al", "N", "Al", "N", "Al", "N", "Ga", "N", "Ga", "N", "Ga", "N", "Ga", "N", "Al", "Al", "Al", "Al", "N", "N", "N", "N", "N", "N", "N", "N", "Ga", "Ga", "Ga", "Ga", "Al", "Al", "Al", "Al", "N", "N", "N", "N", "N", "N", "N", "N", "Ga", "Ga", "Ga", "Ga", "Ga", "N", "W", "W", "W", "W", "W", "W", "W", "W", "W", "W", "W", "W", "W", "W", "W", "W", "W", "W", "W", "W", "W", "W", "W", "W", "W", "W", "W", "W", "W", "W", "W"], "cartesian_positions_angstrom": [[2.366, 4.313, -17.409], [5.513, 4.313, -17.41], [0.772, 9.404, -17.415], [3.918, 9.404, -17.416], [3.884, 6.348, -16.438], [0.739, 6.347, -16.44], [5.546, 1.248, -16.434], [2.4, 1.248, -16.433], [2.26, 8.355, -15.45], [5.405, 8.355, -15.45], [0.883, 3.259, -15.445], [4.028, 3.259, -15.446], [2.181, 5.386, -14.382], [5.326, 5.385, -14.382], [4.119, 0.283, -14.376], [0.973, 0.283, -14.376], [2.709, 2.634, -13.259], [5.854, 2.634, -13.258], [3.57, 7.733, -13.258], [0.424, 7.733, -13.258], [0.576, 5.748, -13.051], [2.567, 0.645, -13.049], [3.721, 5.747, -13.05], [5.712, 0.645, -13.049], [6.21, 3.218, -11.415], [3.064, 3.218, -11.415], [3.224, 8.316, -11.413], [0.079, 8.316, -11.413], [0.139, 5.105, -11.318], [3.007, 10.203, -11.316], [6.153, 10.203, -11.316], [3.284, 5.105, -11.318], [1.498, 2.539, -10.465], [4.791, 7.636, -10.465], [4.643, 2.539, -10.465], [1.646, 7.636, -10.465], [1.445, 0.582, -10.414], [4.845, 5.679, -10.414], [1.7, 5.679, -10.414], [4.591, 0.582, -10.414], [1.549, 3.208, -8.652], [1.595, 8.306, -8.652], [4.695, 3.208, -8.652], [4.74, 8.306, -8.652], [4.762, 5.104, -8.604], [1.529, 10.201, -8.604], [4.674, 10.201, -8.604], [1.617, 5.104, -8.604], [3.183, 5.678, -7.709], [3.107, 0.581, -7.709], [6.253, 0.581, -7.709], [0.038, 5.678, -7.709], [6.27, 2.545, -7.724], [3.125, 2.545, -7.724], [0.019, 7.642, -7.723], [3.165, 7.642, -7.723], [3.141, 0.009, -5.893], [3.148, 8.309, -5.911], [3.151, 5.106, -5.893], [3.142, 3.211, -5.911], [-0.005, 0.009, -5.893], [0.003, 8.309, -5.911], [0.006, 5.106, -5.893], [-0.004, 3.211, -5.911], [1.573, 7.647, -4.994], [1.573, 5.681, -4.994], [1.573, 2.55, -4.994], [1.573, 0.584, -4.994], [4.718, 7.647, -4.994], [4.718, 5.681, -4.994], [4.718, 2.55, -4.994], [4.718, 0.584, -4.994], [4.718, 0.012, -3.178], [4.718, 8.314, -3.178], [4.718, 5.109, -3.178], [4.718, 3.217, -3.178], [1.573, 0.012, -3.178], [1.573, 8.314, -3.178], [1.573, 5.109, -3.178], [1.573, 3.217, -3.178], [3.145, 7.647, -2.27], [3.145, 5.681, -2.27], [3.145, 2.55, -2.27], [3.145, 0.584, -2.27], [0.0, 7.647, -2.27], [0.0, 5.681, -2.27], [0.0, 2.55, -2.27], [0.0, 0.584, -2.27], [0.0, 0.012, -0.454], [0.0, 8.314, -0.454], [0.0, 5.109, -0.454], [0.0, 3.217, -0.454], [3.145, 0.012, -0.454], [3.145, 8.314, -0.454], [3.145, 5.109, -0.454], [3.145, 3.217, -0.454], [4.718, 7.647, 0.454], [4.718, 5.681, 0.454], [4.718, 2.55, 0.454], [4.718, 0.584, 0.454], [1.573, 7.647, 0.454], [1.573, 5.681, 0.454], [1.573, 2.55, 0.454], [1.573, 0.584, 0.454], [1.573, 0.012, 2.27], [1.573, 8.314, 2.27], [1.573, 5.109, 2.27], [1.573, 3.217, 2.27], [4.718, 0.012, 2.27], [4.718, 8.314, 2.27], [4.718, 5.109, 2.27], [4.718, 3.217, 2.27], [0.0, 7.647, 3.178], [0.0, 5.681, 3.178], [0.0, 2.55, 3.178], [0.0, 0.584, 3.178], [3.145, 7.647, 3.178], [3.145, 5.681, 3.178], [3.145, 2.55, 3.178], [3.145, 0.584, 3.178], [3.145, 0.012, 4.994], [3.145, 8.314, 4.994], [3.145, 5.109, 4.994], [3.145, 3.217, 4.994], [0.0, 0.012, 4.994], [0.0, 8.314, 4.994], [0.0, 5.109, 4.994], [0.0, 3.217, 4.994], [1.572, 7.653, 5.9], [1.577, 5.689, 5.901], [1.572, 2.552, 5.89], [1.568, 0.588, 5.904], [4.717, 7.653, 5.902], [4.723, 5.686, 5.904], [4.72, 2.554, 5.898], [4.714, 0.589, 5.905], [1.602, 5.115, 7.694], [4.747, 5.112, 7.699], [1.549, 10.202, 7.702], [4.696, 10.205, 7.703], [1.574, 3.221, 7.718], [1.558, 8.31, 7.737], [4.706, 8.312, 7.739], [4.728, 3.216, 7.736], [3.115, 0.585, 8.611], [3.18, 5.691, 8.613], [0.037, 5.686, 8.614], [6.264, 0.586, 8.62], [3.138, 2.543, 8.604], [0.016, 2.544, 8.626], [3.132, 7.657, 8.643], [6.279, 7.653, 8.645], [3.246, 5.096, 10.378], [0.109, 5.095, 10.38], [3.071, 10.217, 10.402], [6.211, 10.206, 10.408], [3.135, 3.221, 10.429], [3.09, 8.331, 10.481], [6.234, 8.323, 10.481], [0.041, 3.218, 10.479], [4.63, 0.652, 11.272], [1.484, 0.579, 11.304], [4.84, 5.665, 11.303], [1.693, 5.655, 11.318], [4.708, 2.61, 11.316], [4.652, 7.728, 11.47], [1.603, 2.631, 11.475], [1.51, 7.768, 11.491], [4.389, 0.144, 13.154], [4.37, 3.279, 13.18], [5.579, 5.831, 13.202], [2.384, 5.84, 13.21], [1.212, 0.664, 13.301], [2.706, 2.623, 14.192], [4.257, 7.758, 14.234], [1.084, 7.757, 14.25], [5.864, 2.57, 14.262], [4.23, 4.728, 15.119], [1.083, 4.672, 15.14], [2.688, 9.826, 15.209], [5.856, 9.8, 15.251], [2.649, 6.755, 16.214], [5.786, 6.747, 16.221], [4.278, 1.645, 16.223], [1.137, 1.631, 16.294], [5.812, 3.679, 17.202], [2.669, 3.677, 17.192], [4.248, 8.78, 17.228], [1.105, 8.781, 17.232], [4.234, 5.709, 18.191], [1.09, 5.712, 18.189], [2.682, 0.619, 18.229], [5.832, 0.622, 18.235], [2.681, 7.749, 19.213], [5.821, 7.749, 19.215], [1.099, 2.668, 19.222], [4.244, 2.662, 19.205], [1.121, 9.792, 20.21], [4.266, 9.793, 20.213], [5.8, 4.697, 20.195], [2.656, 4.697, 20.194]]}, "structure_relaxed_in_r2scan": {"lattice_angstrom": [[6.291, 0.0, 0.0], [0.0, 10.195, 0.0], [-2.835, -2.704, 38.584]], "species": ["W", "W", "W", "W", "W", "W", "W", "W", "W", "W", "W", "W", "W", "W", "W", "W", "Ga", "Ga", "Ga", "Ga", "N", "N", "N", "N", "N", "N", "N", "N", "Al", "Al", "Al", "Al", "Ga", "Ga", "Ga", "Ga", "N", "N", "N", "N", "N", "N", "N", "N", "Al", "Al", "Al", "Al", "N", "N", "N", "N", "Ga", "Ga", "Ga", "Ga", "Al", "N", "Al", "N", "Al", "N", "Al", "N", "Ga", "N", "Ga", "N", "Ga", "N", "Ga", "N", "Al", "N", "Al", "N", "Al", "N", "Al", "N", "Ga", "N", "Ga", "N", "Ga", "N", "Ga", "N", "Al", "N", "Al", "N", "Al", "N", "Al", "N", "Ga", "N", "Ga", "N", "Ga", "N", "Ga", "N", "Al", "N", "Al", "N", "Al", "N", "Al", "N", "Ga", "N", "Ga", "N", "Ga", "N", "Ga", "N", "Al", "N", "Al", "N", "Al", "N", "Al", "N", "Ga", "N", "Ga", "N", "Ga", "N", "Ga", "N", "Al", "Al", "Al", "Al", "N", "N", "N", "N", "N", "N", "N", "N", "Ga", "Ga", "Ga", "Ga", "Al", "Al", "Al", "Al", "N", "N", "N", "N", "N", "N", "N", "N", "Ga", "Ga", "Ga", "Ga", "Ga", "N", "W", "W", "W", "W", "W", "W", "W", "W", "W", "W", "W", "W", "W", "W", "W", "W", "W", "W", "W", "W", "W", "W", "W", "W", "W", "W", "W", "W", "W", "W", "W"], "cartesian_positions_angstrom": [[2.363, 4.334, -17.392], [5.505, 4.334, -17.396], [0.791, 9.427, -17.405], [3.936, 9.432, -17.403], [3.884, 6.374, -16.408], [0.737, 6.365, -16.417], [5.562, 1.267, -16.409], [2.414, 1.27, -16.407], [2.266, 8.377, -15.425], [5.424, 8.378, -15.419], [0.888, 3.288, -15.414], [4.031, 3.283, -15.422], [2.22, 5.403, -14.381], [5.363, 5.405, -14.379], [4.077, 0.3, -14.374], [0.932, 0.294, -14.383], [2.692, 2.617, -13.278], [5.848, 2.612, -13.277], [3.587, 7.718, -13.277], [0.438, 7.714, -13.266], [0.58, 5.746, -13.036], [2.57, 0.645, -13.036], [3.723, 5.743, -13.038], [5.712, 0.642, -13.037], [6.197, 3.221, -11.41], [3.052, 3.222, -11.411], [3.238, 8.319, -11.409], [0.091, 8.32, -11.404], [0.136, 5.099, -11.314], [3.01, 10.198, -11.313], [6.155, 10.198, -11.312], [3.28, 5.1, -11.314], [1.491, 2.543, -10.481], [4.798, 7.64, -10.478], [4.636, 2.543, -10.481], [1.654, 7.64, -10.478], [1.445, 0.589, -10.403], [4.845, 5.686, -10.404], [1.7, 5.686, -10.403], [4.59, 0.589, -10.403], [1.546, 3.21, -8.647], [1.6, 8.308, -8.646], [4.691, 3.21, -8.648], [4.744, 8.308, -8.646], [4.761, 5.105, -8.609], [1.53, 10.204, -8.609], [4.675, 10.203, -8.608], [1.615, 5.106, -8.609], [3.183, 5.681, -7.703], [3.108, 0.583, -7.703], [6.253, 0.583, -7.703], [0.037, 5.681, -7.704], [6.267, 2.545, -7.731], [3.122, 2.545, -7.731], [0.023, 7.643, -7.731], [3.168, 7.643, -7.73], [3.14, 0.008, -5.898], [3.149, 8.308, -5.907], [3.151, 5.106, -5.898], [3.142, 3.21, -5.908], [-0.005, 0.008, -5.898], [0.004, 8.308, -5.907], [0.005, 5.106, -5.898], [-0.004, 3.21, -5.908], [1.573, 7.647, -4.994], [1.573, 5.681, -4.994], [1.573, 2.55, -4.994], [1.573, 0.584, -4.994], [4.718, 7.647, -4.994], [4.718, 5.681, -4.994], [4.718, 2.55, -4.994], [4.718, 0.584, -4.994], [4.718, 0.012, -3.178], [4.718, 8.314, -3.178], [4.718, 5.109, -3.178], [4.718, 3.217, -3.178], [1.573, 0.012, -3.178], [1.573, 8.314, -3.178], [1.573, 5.109, -3.178], [1.573, 3.217, -3.178], [3.145, 7.647, -2.27], [3.145, 5.681, -2.27], [3.145, 2.55, -2.27], [3.145, 0.584, -2.27], [0.0, 7.647, -2.27], [0.0, 5.681, -2.27], [0.0, 2.55, -2.27], [0.0, 0.584, -2.27], [0.0, 0.012, -0.454], [0.0, 8.314, -0.454], [0.0, 5.109, -0.454], [0.0, 3.217, -0.454], [3.145, 0.012, -0.454], [3.145, 8.314, -0.454], [3.145, 5.109, -0.454], [3.145, 3.217, -0.454], [4.718, 7.647, 0.454], [4.718, 5.681, 0.454], [4.718, 2.55, 0.454], [4.718, 0.584, 0.454], [1.573, 7.647, 0.454], [1.573, 5.681, 0.454], [1.573, 2.55, 0.454], [1.573, 0.584, 0.454], [1.573, 0.012, 2.27], [1.573, 8.314, 2.27], [1.573, 5.109, 2.27], [1.573, 3.217, 2.27], [4.718, 0.012, 2.27], [4.718, 8.314, 2.27], [4.718, 5.109, 2.27], [4.718, 3.217, 2.27], [0.0, 7.647, 3.178], [0.0, 5.681, 3.178], [0.0, 2.55, 3.178], [0.0, 0.584, 3.178], [3.145, 7.647, 3.178], [3.145, 5.681, 3.178], [3.145, 2.55, 3.178], [3.145, 0.584, 3.178], [3.145, 0.012, 4.994], [3.145, 8.314, 4.994], [3.145, 5.109, 4.994], [3.145, 3.217, 4.994], [0.0, 0.012, 4.994], [0.0, 8.314, 4.994], [0.0, 5.109, 4.994], [0.0, 3.217, 4.994], [1.57, 7.652, 5.911], [1.578, 5.689, 5.895], [1.572, 2.551, 5.9], [1.568, 0.589, 5.897], [4.716, 7.652, 5.912], [4.723, 5.688, 5.897], [4.722, 2.553, 5.908], [4.715, 0.591, 5.896], [1.603, 5.118, 7.704], [4.749, 5.115, 7.707], [1.547, 10.203, 7.708], [4.696, 10.206, 7.706], [1.58, 3.223, 7.714], [1.549, 8.311, 7.732], [4.699, 8.312, 7.732], [4.738, 3.218, 7.73], [3.118, 0.593, 8.596], [3.181, 5.699, 8.606], [0.037, 5.692, 8.61], [6.263, 0.596, 8.609], [3.147, 2.547, 8.612], [0.025, 2.552, 8.649], [3.122, 7.662, 8.664], [6.269, 7.657, 8.668], [3.26, 5.1, 10.389], [0.12, 5.103, 10.396], [3.071, 10.222, 10.404], [6.202, 10.209, 10.413], [3.161, 3.227, 10.411], [3.068, 8.34, 10.471], [6.2, 8.332, 10.477], [0.065, 3.225, 10.483], [4.632, 0.666, 11.269], [1.485, 0.577, 11.28], [4.847, 5.674, 11.296], [1.703, 5.661, 11.305], [4.726, 2.621, 11.328], [4.618, 7.748, 11.52], [1.645, 2.654, 11.514], [1.475, 7.844, 11.54], [4.404, 0.074, 13.117], [4.414, 3.307, 13.162], [5.554, 5.776, 13.204], [2.36, 5.847, 13.183], [1.224, 0.663, 13.276], [2.681, 2.66, 14.165], [4.244, 7.758, 14.196], [1.058, 7.747, 14.197], [5.875, 2.597, 14.258], [4.21, 4.731, 15.15], [1.069, 4.694, 15.144], [2.684, 9.829, 15.188], [5.882, 9.802, 15.229], [2.646, 6.754, 16.201], [5.785, 6.736, 16.206], [4.274, 1.634, 16.165], [1.139, 1.627, 16.257], [5.807, 3.678, 17.18], [2.666, 3.674, 17.185], [4.248, 8.779, 17.197], [1.104, 8.772, 17.206], [4.23, 5.715, 18.17], [1.089, 5.71, 18.174], [2.683, 0.612, 18.204], [5.832, 0.62, 18.215], [2.676, 7.751, 19.197], [5.818, 7.751, 19.194], [1.105, 2.667, 19.208], [4.245, 2.654, 19.176], [1.122, 9.792, 20.179], [4.268, 9.79, 20.185], [5.797, 4.691, 20.169], [2.654, 4.693, 20.17]]}}, {"contact_face": "(310)", "contact_strains_percent": [1.7, -0.7], "area_angstrom2": 64.1, "formula": "Al32Ga36N68W50", "electron_barrier_eV": 1.88, "hole_barrier_eV": 2.31, "interface_energy_J_per_m2": 2.48, "rough_electron_barrier_at_the_opposite_face_eV": 1.38, "k_mesh": [4, 4, 1], "largest_force_eV_per_angstrom": 0.077, "relaxation_settled": true, "thickest_mixed_layer_angstrom": 0.0, "contact_atoms": 50, "contact_atoms_over_3.6_angstrom_from_the_semiconductors": 32, "structure_from_the_learned_potential": {"lattice_angstrom": [[6.291, 0.0, 0.0], [0.0, 10.195, 0.0], [-0.807, -2.945, 36.232]], "species": ["W", "W", "W", "W", "W", "W", "W", "W", "W", "W", "W", "W", "W", "W", "W", "W", "W", "W", "Ga", "Ga", "N", "N", "N", "N", "Ga", "Ga", "N", "N", "Al", "Al", "Al", "Al", "N", "N", "Ga", "Ga", "N", "N", "N", "N", "Ga", "Ga", "Al", "N", "Al", "N", "Al", "N", "Al", "N", "Ga", "N", "Ga", "N", "Ga", "N", "Ga", "N", "Al", "N", "Al", "N", "Al", "N", "Al", "N", "Ga", "N", "Ga", "N", "Ga", "N", "Ga", "N", "Al", "N", "Al", "N", "Al", "N", "Al", "N", "Ga", "N", "Ga", "N", "Ga", "N", "Ga", "N", "Al", "N", "Al", "N", "Al", "N", "Al", "N", "Ga", "N", "Ga", "N", "Ga", "N", "Ga", "N", "Al", "N", "Al", "N", "Al", "N", "Al", "N", "Ga", "N", "Ga", "N", "Ga", "N", "Ga", "N", "Al", "Al", "Al", "Al", "N", "N", "N", "N", "N", "N", "N", "N", "Ga", "Ga", "Ga", "Ga", "Al", "Al", "Al", "Al", "N", "N", "N", "N", "N", "N", "N", "N", "Ga", "Ga", "Ga", "Ga", "W", "W", "W", "W", "W", "W", "W", "W", "W", "W", "W", "W", "W", "W", "W", "W", "W", "W", "W", "W", "W", "W", "W", "W", "W", "W", "W", "W", "W", "W", "W", "W"], "cartesian_positions_angstrom": [[4.714, 7.222, -15.13], [1.569, 7.222, -15.13], [6.291, 2.081, -15.077], [3.146, 2.081, -15.077], [-0.001, 5.18, -14.159], [3.144, 5.18, -14.159], [4.718, 10.242, -14.05], [1.572, 10.242, -14.05], [1.572, 3.049, -13.138], [4.718, 3.049, -13.138], [6.29, 8.258, -13.056], [3.145, 8.258, -13.056], [4.716, 6.262, -12.226], [1.571, 6.262, -12.226], [3.145, 0.985, -11.967], [6.291, 0.985, -11.967], [3.146, 4.295, -11.33], [6.291, 4.295, -11.33], [1.57, 8.633, -10.801], [4.716, 8.634, -10.801], [4.716, 0.52, -10.46], [1.57, 0.52, -10.46], [4.717, 5.338, -10.387], [1.571, 5.338, -10.387], [4.724, 2.48, -10.28], [1.579, 2.48, -10.28], [4.718, 8.354, -8.799], [1.572, 8.354, -8.799], [4.718, 10.221, -8.591], [1.573, 10.221, -8.591], [1.573, 5.069, -8.543], [4.719, 5.069, -8.543], [4.718, 3.156, -8.49], [1.572, 3.156, -8.49], [-0.0, 7.662, -7.86], [3.145, 7.662, -7.86], [3.146, 5.694, -7.714], [6.291, 5.694, -7.714], [-0.0, 0.566, -7.706], [3.145, 0.566, -7.706], [6.29, 2.506, -7.612], [3.145, 2.506, -7.612], [3.146, -0.025, -5.883], [3.145, 8.283, -5.979], [3.146, 5.132, -5.876], [3.145, 3.234, -5.865], [0.001, -0.025, -5.883], [-0.0, 8.283, -5.979], [0.0, 5.132, -5.876], [-0.0, 3.234, -5.865], [1.573, 7.647, -4.994], [1.573, 5.681, -4.994], [1.573, 2.55, -4.994], [1.573, 0.584, -4.994], [4.718, 7.647, -4.994], [4.718, 5.681, -4.994], [4.718, 2.55, -4.994], [4.718, 0.584, -4.994], [4.718, 0.012, -3.178], [4.718, 8.314, -3.178], [4.718, 5.109, -3.178], [4.718, 3.217, -3.178], [1.573, 0.012, -3.178], [1.573, 8.314, -3.178], [1.573, 5.109, -3.178], [1.573, 3.217, -3.178], [3.145, 7.647, -2.27], [3.145, 5.681, -2.27], [3.145, 2.55, -2.27], [3.145, 0.584, -2.27], [0.0, 7.647, -2.27], [0.0, 5.681, -2.27], [0.0, 2.55, -2.27], [0.0, 0.584, -2.27], [0.0, 0.012, -0.454], [0.0, 8.314, -0.454], [0.0, 5.109, -0.454], [0.0, 3.217, -0.454], [3.145, 0.012, -0.454], [3.145, 8.314, -0.454], [3.145, 5.109, -0.454], [3.145, 3.217, -0.454], [4.718, 7.647, 0.454], [4.718, 5.681, 0.454], [4.718, 2.55, 0.454], [4.718, 0.584, 0.454], [1.573, 7.647, 0.454], [1.573, 5.681, 0.454], [1.573, 2.55, 0.454], [1.573, 0.584, 0.454], [1.573, 0.012, 2.27], [1.573, 8.314, 2.27], [1.573, 5.109, 2.27], [1.573, 3.217, 2.27], [4.718, 0.012, 2.27], [4.718, 8.314, 2.27], [4.718, 5.109, 2.27], [4.718, 3.217, 2.27], [0.0, 7.647, 3.178], [0.0, 5.681, 3.178], [0.0, 2.55, 3.178], [0.0, 0.584, 3.178], [3.145, 7.647, 3.178], [3.145, 5.681, 3.178], [3.145, 2.55, 3.178], [3.145, 0.584, 3.178], [3.145, 0.012, 4.994], [3.145, 8.314, 4.994], [3.145, 5.109, 4.994], [3.145, 3.217, 4.994], [0.0, 0.012, 4.994], [0.0, 8.314, 4.994], [0.0, 5.109, 4.994], [0.0, 3.217, 4.994], [1.573, 7.652, 5.902], [1.575, 5.687, 5.9], [1.573, 2.554, 5.902], [1.569, 0.589, 5.9], [4.718, 7.652, 5.902], [4.721, 5.687, 5.9], [4.718, 2.554, 5.902], [4.715, 0.589, 5.9], [1.556, 10.207, 7.696], [4.701, 10.207, 7.696], [1.591, 5.11, 7.697], [4.737, 5.11, 7.697], [1.573, 8.314, 7.734], [4.718, 8.314, 7.734], [1.574, 3.217, 7.734], [4.719, 3.217, 7.734], [6.269, 0.593, 8.607], [0.022, 5.69, 8.608], [3.168, 5.69, 8.608], [3.123, 0.593, 8.607], [3.147, 7.655, 8.644], [3.146, 2.558, 8.643], [6.292, 7.655, 8.644], [0.001, 2.558, 8.643], [6.224, 10.213, 10.378], [3.078, 10.213, 10.378], [3.215, 5.115, 10.38], [0.07, 5.115, 10.38], [3.14, 8.325, 10.474], [6.285, 8.325, 10.474], [0.01, 3.226, 10.474], [3.155, 3.226, 10.474], [4.791, 5.725, 11.298], [1.645, 5.725, 11.298], [4.648, 0.628, 11.302], [1.502, 0.628, 11.302], [4.714, 7.784, 11.521], [1.569, 7.784, 11.521], [4.726, 2.682, 11.521], [1.581, 2.682, 11.52], [4.119, 0.185, 13.188], [2.14, 5.288, 13.19], [5.286, 5.288, 13.19], [0.973, 0.185, 13.188], [3.904, 3.284, 14.131], [0.759, 3.284, 14.131], [5.49, 8.377, 14.141], [2.345, 8.377, 14.141], [5.509, 1.195, 15.112], [2.364, 1.195, 15.112], [0.743, 6.296, 15.119], [3.889, 6.296, 15.119], [3.945, 9.328, 16.152], [0.8, 9.328, 16.152], [5.448, 4.233, 16.145], [2.303, 4.233, 16.145], [3.91, 2.204, 17.136], [0.765, 2.204, 17.136], [5.482, 7.303, 17.149], [2.336, 7.303, 17.149], [5.493, 0.166, 18.134], [2.347, 0.166, 18.134], [0.754, 5.272, 18.126], [3.899, 5.272, 18.126], [0.769, 8.319, 19.15], [3.914, 8.319, 19.15], [2.333, 3.234, 19.12], [5.478, 3.234, 19.12], [2.335, 6.291, 20.15], [5.48, 6.291, 20.15], [3.911, 1.186, 20.126], [0.766, 1.186, 20.126]]}, "structure_relaxed_in_r2scan": {"lattice_angstrom": [[6.291, 0.0, 0.0], [0.0, 10.195, 0.0], [-0.805, -2.94, 36.219]], "species": ["W", "W", "W", "W", "W", "W", "W", "W", "W", "W", "W", "W", "W", "W", "W", "W", "W", "W", "Ga", "Ga", "N", "N", "N", "N", "Ga", "Ga", "N", "N", "Al", "Al", "Al", "Al", "N", "N", "Ga", "Ga", "N", "N", "N", "N", "Ga", "Ga", "Al", "N", "Al", "N", "Al", "N", "Al", "N", "Ga", "N", "Ga", "N", "Ga", "N", "Ga", "N", "Al", "N", "Al", "N", "Al", "N", "Al", "N", "Ga", "N", "Ga", "N", "Ga", "N", "Ga", "N", "Al", "N", "Al", "N", "Al", "N", "Al", "N", "Ga", "N", "Ga", "N", "Ga", "N", "Ga", "N", "Al", "N", "Al", "N", "Al", "N", "Al", "N", "Ga", "N", "Ga", "N", "Ga", "N", "Ga", "N", "Al", "N", "Al", "N", "Al", "N", "Al", "N", "Ga", "N", "Ga", "N", "Ga", "N", "Ga", "N", "Al", "Al", "Al", "Al", "N", "N", "N", "N", "N", "N", "N", "N", "Ga", "Ga", "Ga", "Ga", "Al", "Al", "Al", "Al", "N", "N", "N", "N", "N", "N", "N", "N", "Ga", "Ga", "Ga", "Ga", "W", "W", "W", "W", "W", "W", "W", "W", "W", "W", "W", "W", "W", "W", "W", "W", "W", "W", "W", "W", "W", "W", "W", "W", "W", "W", "W", "W", "W", "W", "W", "W"], "cartesian_positions_angstrom": [[4.71, 7.2, -15.13], [1.565, 7.2, -15.13], [6.289, 2.08, -15.065], [3.144, 2.08, -15.065], [-0.004, 5.162, -14.147], [3.141, 5.162, -14.147], [4.713, 10.232, -14.065], [1.568, 10.232, -14.065], [1.571, 3.076, -13.096], [4.717, 3.076, -13.096], [6.288, 8.253, -13.057], [3.142, 8.253, -13.057], [4.72, 6.249, -12.233], [1.574, 6.249, -12.233], [3.14, 0.956, -11.971], [6.285, 0.956, -11.971], [3.144, 4.36, -11.255], [6.289, 4.36, -11.255], [1.574, 8.631, -10.832], [4.72, 8.631, -10.832], [4.716, 0.501, -10.467], [1.57, 0.501, -10.467], [4.721, 5.372, -10.362], [1.576, 5.372, -10.362], [4.714, 2.466, -10.308], [1.569, 2.466, -10.308], [4.718, 8.354, -8.8], [1.573, 8.354, -8.8], [4.718, 10.216, -8.595], [1.572, 10.216, -8.595], [1.573, 5.064, -8.533], [4.719, 5.064, -8.533], [4.719, 3.159, -8.492], [1.574, 3.159, -8.492], [0.0, 7.661, -7.872], [3.146, 7.661, -7.872], [3.146, 5.695, -7.7], [6.291, 5.695, -7.699], [-0.0, 0.573, -7.703], [3.145, 0.573, -7.703], [6.292, 2.515, -7.626], [3.146, 2.514, -7.626], [3.145, -0.024, -5.892], [3.145, 8.285, -5.973], [3.146, 5.131, -5.881], [3.146, 3.232, -5.859], [-0.0, -0.023, -5.892], [0.0, 8.285, -5.973], [0.0, 5.131, -5.881], [0.0, 3.232, -5.859], [1.573, 7.647, -4.994], [1.573, 5.681, -4.994], [1.573, 2.55, -4.994], [1.573, 0.584, -4.994], [4.718, 7.647, -4.994], [4.718, 5.681, -4.994], [4.718, 2.55, -4.994], [4.718, 0.584, -4.994], [4.718, 0.012, -3.178], [4.718, 8.314, -3.178], [4.718, 5.109, -3.178], [4.718, 3.217, -3.178], [1.573, 0.012, -3.178], [1.573, 8.314, -3.178], [1.573, 5.109, -3.178], [1.573, 3.217, -3.178], [3.145, 7.647, -2.27], [3.145, 5.681, -2.27], [3.145, 2.55, -2.27], [3.145, 0.584, -2.27], [0.0, 7.647, -2.27], [0.0, 5.681, -2.27], [0.0, 2.55, -2.27], [0.0, 0.584, -2.27], [0.0, 0.012, -0.454], [0.0, 8.314, -0.454], [0.0, 5.109, -0.454], [0.0, 3.217, -0.454], [3.145, 0.012, -0.454], [3.145, 8.314, -0.454], [3.145, 5.109, -0.454], [3.145, 3.217, -0.454], [4.718, 7.647, 0.454], [4.718, 5.681, 0.454], [4.718, 2.55, 0.454], [4.718, 0.584, 0.454], [1.573, 7.647, 0.454], [1.573, 5.681, 0.454], [1.573, 2.55, 0.454], [1.573, 0.584, 0.454], [1.573, 0.012, 2.27], [1.573, 8.314, 2.27], [1.573, 5.109, 2.27], [1.573, 3.217, 2.27], [4.718, 0.012, 2.27], [4.718, 8.314, 2.27], [4.718, 5.109, 2.27], [4.718, 3.217, 2.27], [0.0, 7.647, 3.178], [0.0, 5.681, 3.178], [0.0, 2.55, 3.178], [0.0, 0.584, 3.178], [3.145, 7.647, 3.178], [3.145, 5.681, 3.178], [3.145, 2.55, 3.178], [3.145, 0.584, 3.178], [3.145, 0.012, 4.994], [3.145, 8.314, 4.994], [3.145, 5.109, 4.994], [3.145, 3.217, 4.994], [0.0, 0.012, 4.994], [0.0, 8.314, 4.994], [0.0, 5.109, 4.994], [0.0, 3.217, 4.994], [1.575, 7.652, 5.91], [1.576, 5.689, 5.894], [1.57, 2.555, 5.91], [1.57, 0.591, 5.894], [4.721, 7.652, 5.91], [4.722, 5.689, 5.894], [4.716, 2.555, 5.91], [4.715, 0.591, 5.894], [1.556, 10.21, 7.701], [4.701, 10.21, 7.701], [1.591, 5.113, 7.701], [4.736, 5.113, 7.701], [1.593, 8.318, 7.728], [4.739, 8.318, 7.729], [1.554, 3.22, 7.728], [4.699, 3.22, 7.728], [6.268, 0.6, 8.601], [0.024, 5.698, 8.601], [3.17, 5.698, 8.601], [3.122, 0.6, 8.601], [3.171, 7.662, 8.66], [3.122, 2.565, 8.658], [6.316, 7.662, 8.66], [-0.023, 2.565, 8.658], [6.22, 10.222, 10.384], [3.074, 10.222, 10.384], [3.219, 5.122, 10.384], [0.073, 5.122, 10.384], [3.217, 8.342, 10.466], [6.362, 8.342, 10.466], [-0.067, 3.242, 10.465], [3.078, 3.242, 10.465], [4.8, 5.747, 11.29], [1.655, 5.747, 11.29], [4.638, 0.65, 11.296], [1.493, 0.65, 11.296], [4.8, 7.814, 11.553], [1.654, 7.814, 11.553], [4.643, 2.709, 11.549], [1.497, 2.708, 11.549], [4.122, 0.177, 13.173], [2.125, 5.284, 13.171], [5.271, 5.284, 13.171], [0.976, 0.177, 13.173], [3.908, 3.257, 14.121], [0.762, 3.257, 14.121], [5.47, 8.352, 14.139], [2.325, 8.352, 14.139], [5.519, 1.19, 15.107], [2.374, 1.19, 15.107], [0.719, 6.29, 15.109], [3.864, 6.29, 15.109], [3.937, 9.328, 16.154], [0.792, 9.328, 16.154], [5.45, 4.235, 16.148], [2.305, 4.235, 16.148], [3.914, 2.195, 17.133], [0.768, 2.195, 17.133], [5.474, 7.294, 17.152], [2.329, 7.294, 17.152], [5.49, 0.16, 18.128], [2.345, 0.16, 18.128], [0.75, 5.267, 18.118], [3.896, 5.267, 18.118], [0.765, 8.318, 19.146], [3.91, 8.318, 19.146], [2.33, 3.229, 19.121], [5.476, 3.229, 19.121], [2.333, 6.289, 20.138], [5.478, 6.289, 20.138], [3.912, 1.18, 20.125], [0.766, 1.18, 20.125]]}}], "run_times": ["structure search with the learned potential PET-MAD, 6 runs (140 to 206 atoms): 451 to 1,152 s each on 16 vCPUs (AMD EPYC, Intel Xeon).", "r²SCAN relaxation in our DFT code, 2 runs (186 to 201 atoms): 181 to 353 s each on 16 vCPUs (AMD EPYC).", "r²SCAN single point in our DFT code (201 atoms): 1,957 s on 16 vCPUs (Intel Xeon).", "r²SCAN single point in our DFT code (186 atoms): 232 s on 16 vCPUs (Intel Xeon)."]}